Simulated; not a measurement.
{"formula": "C3H4N4", "space_group": "P-1", "property": "band gap under pressure", "method": {"name": "r²SCAN+rVV10, from cells of slightly less and more volume with the shape and atoms relaxed, at 0 K", "program": "dft", "known_error": "In our tests of r²SCAN on nine mostly stiff crystals without moments, the gap's dE/d ln V was on average 1.0 eV from the measured one and its dE/dP 7 meV per GPa, though a soft crystal's error per GPa can be many times that."}, "notes": ["Its molecules, chains or layers are only weakly bound to one another, so the modulus, and any slope per GPa, is rough.", "The remaining notes are on the crystal's structure and ground state.", "In a crystal of molecules, the gap in r²SCAN+rVV10 was typically 35 to 45% narrower than by G₀W₀ in our tests."], "values": {"gap_slope_with_pressure_meV_per_GPa": -89.9, "gap_slope_with_log_volume_eV": 1.38, "least_direct_gap_slope_with_log_volume_eV": 1.38, "hydrostatic_bulk_modulus_GPa": 15.3}, "structure": {"cell": {"a": 5.042, "b": 6.057, "c": 6.766, "alpha": 85.29, "beta": 79.27, "gamma": 78.75}, "sites": [["C", "2i", 0.1083, 0.4871, 0.2024], ["C", "2i", 0.1925, 0.1226, 0.6876], ["C", "2i", 0.2929, 0.3228, 0.6353], ["H", "2i", 0.1941, 0.1479, 0.1654], ["H", "2i", 0.3088, 0.9577, 0.6475], ["H", "2i", 0.4522, 0.3021, 0.0473], ["H", "2i", 0.4967, 0.3212, 0.5471], ["N", "2i", 0.0583, 0.8721, 0.2083], ["N", "2i", 0.1441, 0.52, 0.687], ["N", "2i", 0.2115, 0.6792, 0.1495], ["N", "2i", 0.2704, 0.2948, 0.1427]], "relaxed_in": "r²SCAN+rVV10", "starting_structure": "a measured one from the Crystallography Open Database"}, "ground_state": {"method": "r²SCAN+rVV10", "program": "dft", "energy_above_hull_meV_per_atom": 246, "band_gap_eV": 2.37, "magnetic_order": "none"}, "notes_on_the_results": {"notes": ["With 2% less and more volume (steps of 0.02 in ln V), and the shape and atoms relaxed, the pressure changes by +0.33 and −0.28 GPa, which is a bulk modulus of 15.3 GPa. Each 1% of volume changes a by 0.35%, b by 0.19% and c by 0.54%, and the angles too.", "The r²SCAN+rVV10 gap changes by −28 meV when squeezed and by +27 meV when stretched, so dE/d ln V is 1.38 eV and dE/dP is −89.9 meV per GPa.", "The least direct gap changes by −28 meV when squeezed and by +27 meV when stretched, so its dE/d ln V is 1.38 eV and its dE/dP is −90.1 meV per GPa.", "The remaining notes are on the crystal's structure and ground state.", "Its volume ends 8% smaller than in the measured structure from which it began. The calculation leaves out thermal and zero-point expansion."]}, "run_times": {"this_property": ["r²SCAN+rVV10 relaxation in a fixed cell, 11 runs (22 atoms, 210 k-points): from 9 s (4 steps) to 60 s (8 steps) on 16 vCPUs, summing to 4.1 min.", "r²SCAN+rVV10 single point with band energies, 3 runs (22 atoms, 60 k-points): from 6 s to 10 s (both of those: bands at 78 k-points) on 16 vCPUs (Intel Xeon), summing to 23 s.", "Together these used 72 vCPU-minutes."]}}